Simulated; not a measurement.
{"formula": "KMgPO4", "space_group": "P2_1/c", "property": "band gap under pressure", "method": {"name": "r²SCAN, from cells of slightly less and more volume with the shape and atoms relaxed, at 0 K", "program": "dft", "known_error": "In our tests of r²SCAN on nine mostly stiff crystals without moments, the gap's dE/d ln V was on average 1.0 eV from the measured one and its dE/dP 7 meV per GPa, though a soft crystal's error per GPa can be many times that."}, "notes": ["The remaining notes are on the crystal's structure and ground state.", "The gap in r²SCAN is typically 20 to 30% too narrow, by our tests."], "values": {"gap_slope_with_pressure_meV_per_GPa": 87.7, "gap_slope_with_log_volume_eV": -4.37, "least_direct_gap_slope_with_log_volume_eV": -4.72, "hydrostatic_bulk_modulus_GPa": 49.8}, "structure": {"cell": {"a": 8.529, "b": 5.085, "c": 19.059, "beta": 91.8}, "sites": [["K", "4e", 0.0052, 0.2127, 0.0932], ["K", "4e", 0.4776, 0.7224, 0.3396], ["Mg", "4e", 0.1574, 0.225, 0.7672], ["Mg", "4e", 0.3177, 0.7248, 0.5288], ["P", "4e", 0.2041, 0.7039, 0.1873], ["P", "4e", 0.2968, 0.2463, 0.4353], ["O", "4e", 0.0484, 0.5925, 0.2173], ["O", "4e", 0.1971, 0.6618, 0.1074], ["O", "4e", 0.22, 0.174, 0.8647], ["O", "4e", 0.2187, 0.0999, 0.9948], ["O", "4e", 0.2251, 0.5025, 0.7032], ["O", "4e", 0.2786, 0.5517, 0.9472], ["O", "4e", 0.3294, 0.5348, 0.225], ["O", "4e", 0.4721, 0.1822, 0.9346]], "relaxed_in": "r²SCAN", "starting_structure": "a calculated one from the Materials Project"}, "ground_state": {"method": "r²SCAN", "program": "dft", "energy_above_hull_meV_per_atom": 0, "band_gap_eV": 5.38, "magnetic_order": "none"}, "notes_on_the_results": {"notes": ["With 2% less and more volume (steps of 0.02 in ln V), and the shape and atoms relaxed, the pressure changes by +1.04 and −0.95 GPa, which is a bulk modulus of 49.8 GPa. Each 1% of volume changes a by 0.48%, b by 0.37% and c by 0.15%, and the angles too.", "The r²SCAN gap changes by +86 meV when squeezed and by −89 meV when stretched, so dE/d ln V is −4.37 eV and dE/dP is 87.7 meV per GPa.", "The least direct gap changes by +93 meV when squeezed and by −95 meV when stretched, so its dE/d ln V is −4.72 eV and its dE/dP is 94.8 meV per GPa."]}, "run_times": {"this_property": ["r²SCAN relaxation in a fixed cell, 7 runs (56 atoms, 48 k-points): from 28 s (2 steps) to 2.5 min (6 steps) on 16 vCPUs (Intel Xeon), summing to 10 min.", "r²SCAN single point with band energies, 3 runs (56 atoms, 12 k-points): from 23 s (bands at 24 k-points) to 42 s (bands at 31 k-points) on 16 vCPUs (Intel Xeon), summing to 88 s.", "Together these used 3.2 vCPU-hours."]}}